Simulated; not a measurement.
{"formula": "AgSbO3", "space_group": "Fd-3m", "property": "vacancy", "of": {"defect": "O vacancy", "charge": 0}, "method": {"name": "r²SCAN supercell, relaxed in a fixed cell", "program": "dft", "known_error": "In 25 pure metals the vacancy's energy was 0.3 eV from the measured one on average and up to 1.1 eV off, and O's in twelve oxides 0.8 eV and up to 1.9; no alloy or metallic compound was checked, and of magnetic compounds only two oxides, whose O vacancies were 0.3 and 0.9 eV too high."}, "notes": ["Only the neutral defect was calculated, though in a crystal with a gap a charged one may cost less.", "The values leave out spin–orbit coupling.", "The remaining notes are on the crystal's structure and ground state.", "r²SCAN puts Cu's and Ag's filled d levels too high, so such a compound's gap is typically 0.8 to 1.5 eV too narrow, and can close.", "With spin–orbit coupling a gap in r²SCAN is usually too narrow, so it needn't be nearer the real one than the gap without."], "structure": {"origin_choice": 2, "cell": {"a": 10.285}, "sites": [["Ag", "16c", 0, 0, 0], ["Sb", "16d", 0.5, 0.5, 0.5], ["O", "48f", 0.4257, 0.125, 0.125]], "relaxed_in": "r²SCAN", "starting_structure": "a measured one from the Crystallography Open Database"}, "values": {"formation_energy_with_its_atom_put_in_its_element_eV": null, "element_as": null, "change_of_net_moment_muB": null}, "ground_state": {"method": "r²SCAN", "program": "dft", "energy_above_hull_meV_per_atom": 0, "magnetic_order": "none"}, "notes_on_the_results": {"notes": ["Its energy isn't settled. The crystal itself has a lower form, into which the defect lets it relax. With the atom put back, the supercell of 80 atoms relaxes to 4 meV per atom under the crystal, or 0.29 eV in all. There Ag has moved furthest, by 0.34 Å, and to within 0.1 Å the space group is F-43m. In a supercell of 80 atoms that repeats every 10.3 Å, the calculation gave 3.25 eV for the vacancy, against O₂ molecules. The vacancy is set against the supercell relaxed without it, which lies 0.29 eV under the undistorted crystal. A lone vacancy's energy in this crystal may be very different, so nothing here counts as a value. A learned potential (PET-OMat) finds the crystal itself ready to distort, as DFT does, so DFT started from the undistorted crystal. Other minima weren't looked for, and one may be lower."]}, "run_times": {"this_property": ["The learned potential PET-OMat, relaxations of a supercell with a vacancy (79 atoms, 1 defect position): 2.4 min on 16 vCPUs (AMD EPYC).", "r²SCAN relaxation in a fixed cell, 2 runs (3×3×3 k-mesh): 80 s (80 atoms, 6 steps) and 2.3 min (79 atoms, 10 steps) on 16 vCPUs (AMD EPYC).", "r²SCAN single point, 4 runs: from 69 s (80 atoms, 54 k-points) to 95 s (79 atoms, 54 k-points) on 16 vCPUs (AMD EPYC), summing to 5.3 min.", "r²SCAN single point (20 atoms, 108 k-points): 8 s on 4 vCPUs (AMD EPYC).", "Together these used 3.0 vCPU-hours.", "Its runs, timed or not, include those on the perfect crystal, but not any shared ones behind its element's energy."]}}